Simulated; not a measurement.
{"series": "Hf0.75Zr0.25O2 with n Mg on cation sites and n anion vacancies, in a cell of 32 formula units, stress-free", "what_changes": "the number n", "about": "These values are gathered from the members' own records, and the series may have further members that aren't given here. A pair of members is compared in the methods that have both. The methods disagree on it if two put it in opposite orders, each by more than any stated margin, and it's otherwise too close to tell if one is within that margin. Signs are counted likewise. A percentage is null where the mean size is within the margin. Agreement between methods doesn't show that they're right.", "quantities": [{"quantity": "the monoclinic (P2₁/c) phase's energy over the polar phase's, in meV per formula unit", "methods_and_checks": ["DFT, from structures that the learned potential PET-MAD proposed. Each semilocal functional has its own relaxations, and any other method is a single point on those of r²SCAN+rVV10. The nearest checks against measurements follow, for r²SCAN+rVV10. The tetragonal phase's energy over the monoclinic's at 0 K, against the heats of that change in hot HfO2 and ZrO2: 28% too high on 2 values (mark 30%); the change is 98% off. This missed our marks. Whether the dopants with which one lab found a high remanent polarisation (Y, La, Sr, Ba, Nd, Sm and Er) favour polar over monoclinic HfO2, at 6.25%, more than those with a low one (Al, Ga, In, Mg, Co and Ni): 42 of 42 pairs go the right way. This met our marks. The order within either group wasn't tested. Which way HfO2's phases move with more Y, Sr, Ba, Mg or Ce, against experiment: 5 of 6 go the right way. This met our marks. The wrong one is Mg's."], "members": [{"member": "n = 0 (Hf24Zr8O64)", "r²SCAN+rVV10": -41.5, "r²SCAN": -58.7, "PBEsol": -58.6, "LDA": -46.8, "HSE06": -67.5}, {"member": "n = 1 (Hf23Zr8MgO63)", "r²SCAN+rVV10": -40.6, "r²SCAN": -57.2, "PBEsol": -56.5, "HSE06": -66.7}, {"member": "n = 2 (Hf23Zr7Mg2O62)", "r²SCAN": -60.4, "PBEsol": -58.7, "LDA": -48.1, "HSE06": -69.1}]}, {"quantity": "the tetragonal (P4₂/nmc) phase's energy over the polar phase's, in meV per formula unit", "methods_and_checks": ["DFT, from structures that the learned potential PET-MAD proposed. Each semilocal functional has its own relaxations, and any other method is a single point on those of r²SCAN+rVV10. The nearest checks against measurements follow, for r²SCAN+rVV10. The tetragonal phase's energy over the monoclinic's at 0 K, against the heats of that change in hot HfO2 and ZrO2: 28% too high on 2 values (mark 30%); the change is 98% off. This missed our marks. Whether the dopants with which one lab found a high remanent polarisation (Y, La, Sr, Ba, Nd, Sm and Er) favour polar over monoclinic HfO2, at 6.25%, more than those with a low one (Al, Ga, In, Mg, Co and Ni): 42 of 42 pairs go the right way. This met our marks. The order within either group wasn't tested. Which way HfO2's phases move with more Y, Sr, Ba, Mg or Ce, against experiment: 5 of 6 go the right way. This met our marks. The wrong one is Mg's."], "members": [{"member": "n = 0 (Hf24Zr8O64)", "r²SCAN+rVV10": 67.5, "r²SCAN": 69.4, "PBEsol": 62.8, "LDA": 53.7, "HSE06": 65.6}, {"member": "n = 1 (Hf23Zr8MgO63)", "r²SCAN+rVV10": 47.4, "r²SCAN": 50.3, "PBEsol": 44.6, "LDA": 33.8, "HSE06": 47.6}, {"member": "n = 2 (Hf23Zr7Mg2O62)", "note": "Its own record lists a doubt. The cell that is listed as tetragonal is so only on average. It has distorted with the cell's own period, and only 53% of the Hf and Zr that could have eight bonds keep them. An undistorted tetragonal phase would lie higher.", "r²SCAN": 8.5, "PBEsol": 4.1, "LDA": -4.5, "HSE06": 7.1}]}, {"quantity": "the polar phase's gap, in eV", "methods_and_checks": ["DFT, from structures that the learned potential PET-MAD proposed. Each semilocal functional has its own relaxations, and any other method is a single point on those of r²SCAN+rVV10. The gap counts a defect's level. The nearest checks against measurements follow. The HSE06 gap, against a film of Hf0.5Zr0.5O2: 6% too high on 1 value (mark 10%). This met our marks."], "members": [{"member": "n = 0 (Hf24Zr8O64)", "r²SCAN+rVV10": 4.68, "r²SCAN": 4.67, "PBEsol": 4.12, "LDA": 4.14, "HSE06": 5.82}, {"member": "n = 1 (Hf23Zr8MgO63)", "r²SCAN+rVV10": 4.06, "r²SCAN": 4.13, "PBEsol": 3.65, "LDA": 3.62, "HSE06": 5.22}, {"member": "n = 2 (Hf23Zr7Mg2O62)", "r²SCAN+rVV10": 4.19, "r²SCAN": 4.24, "PBEsol": 3.74, "LDA": 3.73, "HSE06": 5.32}], "agreement": {"margin": 0.03, "all methods": {"on_each_member's_sign": {"agree": 3, "disagree": 0}, "on_each_pair's_order": {"agree": 3, "disagree": 0}}, "r²SCAN against r²SCAN+rVV10": {"on_each_member's_sign": {"agree": 3, "disagree": 0}, "on_each_pair's_order": {"agree": 3, "disagree": 0}, "mean_difference": 0.0367, "mean_absolute_difference_as_percent_of_the_mean_size": 1.0, "mean_absolute_difference_in_changes_between_members_as_percent_of_their_mean_size": 12.9}, "PBEsol against r²SCAN+rVV10": {"on_each_member's_sign": {"agree": 3, "disagree": 0}, "on_each_pair's_order": {"agree": 3, "disagree": 0}, "mean_difference": -0.473, "mean_absolute_difference_as_percent_of_the_mean_size": 11.0, "mean_absolute_difference_in_changes_between_members_as_percent_of_their_mean_size": 24.2}, "LDA against r²SCAN+rVV10": {"on_each_member's_sign": {"agree": 3, "disagree": 0}, "on_each_pair's_order": {"agree": 3, "disagree": 0}, "mean_difference": -0.48, "mean_absolute_difference_as_percent_of_the_mean_size": 11.1, "mean_absolute_difference_in_changes_between_members_as_percent_of_their_mean_size": 16.1}, "HSE06 against r²SCAN+rVV10": {"on_each_member's_sign": {"agree": 3, "disagree": 0}, "on_each_pair's_order": {"agree": 3, "disagree": 0}, "mean_difference": 1.14, "mean_absolute_difference_as_percent_of_the_mean_size": 26.5, "mean_absolute_difference_in_changes_between_members_as_percent_of_their_mean_size": 4.8}}}, {"quantity": "the barrier to uniform reversal by the tetragonal structure, in meV per formula unit", "methods_and_checks": ["DFT, from structures that the learned potential PET-MAD proposed. Each semilocal functional has its own relaxations, and any other method is a single point on those of r²SCAN+rVV10. A barrier is its top over the starting state, so it leaves out the larger climb from any lower structure on the way. Barriers have no measured values. The nearest checks against measurements follow, for r²SCAN+rVV10. The steepest slope of a uniform reversal's energy against its polarisation, on the route where it's least, against the coercive fields along c of (111) HfO2 films with Ce, Y or Zr: 7.7 times as large on 5 values (mark 50%). This missed our marks. Films switch by nuclei and moving walls."], "members": [{"member": "n = 0 (Hf24Zr8O64)", "r²SCAN+rVV10": 73.4, "r²SCAN": 72.5, "PBEsol": 69.1, "LDA": 67.3, "HSE06": 69.7}, {"member": "n = 1 (Hf23Zr8MgO63)", "r²SCAN+rVV10": 57.7, "r²SCAN": 57.5, "PBEsol": 54.0, "LDA": 50.4, "HSE06": 54.0}, {"member": "n = 2 (Hf23Zr7Mg2O62)", "r²SCAN+rVV10": 39.3, "r²SCAN": 41.8, "PBEsol": 37.5, "LDA": 32.4, "HSE06": 38.0}], "agreement": {"margin": 2.0, "all methods": {"on_each_member's_sign": {"agree": 3, "disagree": 0}, "on_each_pair's_order": {"agree": 3, "disagree": 0}}, "r²SCAN against r²SCAN+rVV10": {"on_each_member's_sign": {"agree": 3, "disagree": 0}, "on_each_pair's_order": {"agree": 3, "disagree": 0}, "mean_difference": 0.467, "mean_absolute_difference_as_percent_of_the_mean_size": 2.1, "mean_absolute_difference_in_changes_between_members_as_percent_of_their_mean_size": 10.0}, "PBEsol against r²SCAN+rVV10": {"on_each_member's_sign": {"agree": 3, "disagree": 0}, "on_each_pair's_order": {"agree": 3, "disagree": 0}, "mean_difference": -3.27, "mean_absolute_difference_as_percent_of_the_mean_size": 5.8, "mean_absolute_difference_in_changes_between_members_as_percent_of_their_mean_size": 7.3}, "LDA against r²SCAN+rVV10": {"on_each_member's_sign": {"agree": 3, "disagree": 0}, "on_each_pair's_order": {"agree": 3, "disagree": 0}, "mean_difference": -6.77, "mean_absolute_difference_as_percent_of_the_mean_size": 11.9, "mean_absolute_difference_in_changes_between_members_as_percent_of_their_mean_size": 3.5}, "HSE06 against r²SCAN+rVV10": {"on_each_member's_sign": {"agree": 3, "disagree": 0}, "on_each_pair's_order": {"agree": 3, "disagree": 0}, "mean_difference": -2.9, "mean_absolute_difference_as_percent_of_the_mean_size": 5.1, "mean_absolute_difference_in_changes_between_members_as_percent_of_their_mean_size": 7.0}}}, {"quantity": "the barrier to uniform reversal across the cation planes, in meV per formula unit", "methods_and_checks": ["DFT, from structures that the learned potential PET-MAD proposed. Each semilocal functional has its own relaxations, and any other method is a single point on those of r²SCAN+rVV10. A barrier is its top over the starting state, so it leaves out the larger climb from any lower structure on the way. Barriers have no measured values. The nearest checks against measurements follow, for r²SCAN+rVV10. The steepest slope of a uniform reversal's energy against its polarisation, on the route where it's least, against the coercive fields along c of (111) HfO2 films with Ce, Y or Zr: 7.7 times as large on 5 values (mark 50%). This missed our marks. Films switch by nuclei and moving walls."], "members": [{"member": "n = 0 (Hf24Zr8O64)", "r²SCAN+rVV10": 157.8, "r²SCAN": 171.6, "PBEsol": 161.3, "LDA": 157.1, "HSE06": 190.7}, {"member": "n = 1 (Hf23Zr8MgO63)", "r²SCAN+rVV10": 150.0, "r²SCAN": 160.9, "PBEsol": 152.3, "LDA": 149.5, "HSE06": 177.8}, {"member": "n = 2 (Hf23Zr7Mg2O62)", "r²SCAN+rVV10": 160.1, "r²SCAN": 168.9, "PBEsol": 158.3, "LDA": 156.8, "HSE06": 184.5}], "agreement": {"margin": 2.0, "all methods": {"on_each_member's_sign": {"agree": 3, "disagree": 0}, "on_each_pair's_order": {"agree": 2, "disagree": 1}}, "r²SCAN against r²SCAN+rVV10": {"on_each_member's_sign": {"agree": 3, "disagree": 0}, "on_each_pair's_order": {"agree": 2, "disagree": 1}, "mean_difference": 11.2, "mean_absolute_difference_as_percent_of_the_mean_size": 7.2, "mean_absolute_difference_in_changes_between_members_as_percent_of_their_mean_size": 49.5}, "PBEsol against r²SCAN+rVV10": {"on_each_member's_sign": {"agree": 3, "disagree": 0}, "on_each_pair's_order": {"agree": 2, "disagree": 1}, "mean_difference": 1.33, "mean_absolute_difference_as_percent_of_the_mean_size": 1.6, "mean_absolute_difference_in_changes_between_members_as_percent_of_their_mean_size": 52.5}, "LDA against r²SCAN+rVV10": {"on_each_member's_sign": {"agree": 3, "disagree": 0}, "on_each_pair's_order": {"agree": 2, "disagree": 0, "too_close_to_tell": 1}, "mean_difference": -1.5, "mean_absolute_difference_as_percent_of_the_mean_size": 1.0, "mean_absolute_difference_in_changes_between_members_as_percent_of_their_mean_size": 27.7}, "HSE06 against r²SCAN+rVV10": {"on_each_member's_sign": {"agree": 3, "disagree": 0}, "on_each_pair's_order": {"agree": 2, "disagree": 1}, "mean_difference": 28.4, "mean_absolute_difference_as_percent_of_the_mean_size": 18.2, "mean_absolute_difference_in_changes_between_members_as_percent_of_their_mean_size": 84.2}}}, {"quantity": "the barrier on the lowest free path found, in meV per formula unit", "methods_and_checks": ["DFT, from structures that the learned potential PET-MAD proposed. Each semilocal functional has its own relaxations, and any other method is a single point on those of r²SCAN+rVV10. A barrier is its top over the starting state, so it leaves out the larger climb from any lower structure on the way. On a free path the rows of atoms needn't reverse in step, so its barrier depends on the cell's size. The main method is r²SCAN+rVV10. The other methods have only the saddle that is highest in the main one. Barriers have no measured values. The nearest checks against measurements follow, for r²SCAN+rVV10. The steepest slope of a uniform reversal's energy against its polarisation, on the route where it's least, against the coercive fields along c of (111) HfO2 films with Ce, Y or Zr: 7.7 times as large on 5 values (mark 50%). This missed our marks. Films switch by nuclei and moving walls."], "members": [{"member": "n = 0 (Hf24Zr8O64)", "r²SCAN+rVV10": 58.7, "r²SCAN": 63.3, "PBEsol": 58.1, "LDA": 57.7}, {"member": "n = 1 (Hf23Zr8MgO63)", "r²SCAN+rVV10": 52.2, "r²SCAN": 56.0, "PBEsol": 52.2, "LDA": 51.8}, {"member": "n = 2 (Hf23Zr7Mg2O62)", "r²SCAN+rVV10": 33.6, "r²SCAN": 32.4, "PBEsol": 30.2, "LDA": 27.7, "HSE06": 28.8}]}, {"quantity": "the polarisation that reverses by the tetragonal structure, in μC/cm²", "methods_and_checks": ["DFT, from structures that the learned potential PET-MAD proposed. Each semilocal functional has its own relaxations, and any other method is a single point on those of r²SCAN+rVV10. The nearest checks against measurements follow, for r²SCAN+rVV10. The polarisation by the tetragonal route, against spontaneous ones inferred from Y-doped HfO2 films: 12% off on 3 values (mark 20%). This met our marks. That polarisation, against √3 times the remanent one of (111) HfO2 films with Ce, Y or Zr: 2.1 times as large on 5 values (mark 20%); the changes are 46% off; 2 of 2 go the right way. This missed our marks. A remanent value counts only the part of a film that is polar and switches."], "members": [{"member": "n = 0 (Hf24Zr8O64)", "r²SCAN+rVV10": 53.8, "r²SCAN": 52.1, "PBEsol": 54.4, "LDA": 56.7}, {"member": "n = 1 (Hf23Zr8MgO63)", "r²SCAN+rVV10": 50.1, "r²SCAN": 48.5, "PBEsol": 50.6, "LDA": 52.7}, {"member": "n = 2 (Hf23Zr7Mg2O62)", "r²SCAN+rVV10": 46.4, "r²SCAN": 45.3, "PBEsol": 47.0, "LDA": 48.7}], "agreement": {"margin": 0.3, "all methods": {"on_each_member's_sign": {"agree": 3, "disagree": 0}, "on_each_pair's_order": {"agree": 3, "disagree": 0}}, "r²SCAN against r²SCAN+rVV10": {"on_each_member's_sign": {"agree": 3, "disagree": 0}, "on_each_pair's_order": {"agree": 3, "disagree": 0}, "mean_difference": -1.47, "mean_absolute_difference_as_percent_of_the_mean_size": 2.9, "mean_absolute_difference_in_changes_between_members_as_percent_of_their_mean_size": 8.1}, "PBEsol against r²SCAN+rVV10": {"on_each_member's_sign": {"agree": 3, "disagree": 0}, "on_each_pair's_order": {"agree": 3, "disagree": 0}, "mean_difference": 0.567, "mean_absolute_difference_as_percent_of_the_mean_size": 1.1, "mean_absolute_difference_in_changes_between_members_as_percent_of_their_mean_size": 1.4}, "LDA against r²SCAN+rVV10": {"on_each_member's_sign": {"agree": 3, "disagree": 0}, "on_each_pair's_order": {"agree": 3, "disagree": 0}, "mean_difference": 2.6, "mean_absolute_difference_as_percent_of_the_mean_size": 5.2, "mean_absolute_difference_in_changes_between_members_as_percent_of_their_mean_size": 8.1}}}, {"quantity": "the polarisation that reverses across the cation planes, in μC/cm²", "methods_and_checks": ["DFT, from structures that the learned potential PET-MAD proposed. Each semilocal functional has its own relaxations, and any other method is a single point on those of r²SCAN+rVV10. The nearest checks against measurements follow, for r²SCAN+rVV10. The polarisation by the tetragonal route, against spontaneous ones inferred from Y-doped HfO2 films: 12% off on 3 values (mark 20%). This met our marks. That polarisation, against √3 times the remanent one of (111) HfO2 films with Ce, Y or Zr: 2.1 times as large on 5 values (mark 20%); the changes are 46% off; 2 of 2 go the right way. This missed our marks. A remanent value counts only the part of a film that is polar and switches."], "members": [{"member": "n = 0 (Hf24Zr8O64)", "r²SCAN+rVV10": 67.8, "r²SCAN": 68.9, "PBEsol": 67.3, "LDA": 67.1}, {"member": "n = 1 (Hf23Zr8MgO63)", "r²SCAN+rVV10": 66.5, "r²SCAN": 67.6, "PBEsol": 66.2, "LDA": 66.1}, {"member": "n = 2 (Hf23Zr7Mg2O62)", "r²SCAN+rVV10": 69.3, "r²SCAN": 69.8, "PBEsol": 68.8, "LDA": 69.1}], "agreement": {"margin": 0.3, "all methods": {"on_each_member's_sign": {"agree": 3, "disagree": 0}, "on_each_pair's_order": {"agree": 3, "disagree": 0}}, "r²SCAN against r²SCAN+rVV10": {"on_each_member's_sign": {"agree": 3, "disagree": 0}, "on_each_pair's_order": {"agree": 3, "disagree": 0}, "mean_difference": 0.9, "mean_absolute_difference_as_percent_of_the_mean_size": 1.3, "mean_absolute_difference_in_changes_between_members_as_percent_of_their_mean_size": 21.4}, "PBEsol against r²SCAN+rVV10": {"on_each_member's_sign": {"agree": 3, "disagree": 0}, "on_each_pair's_order": {"agree": 3, "disagree": 0}, "mean_difference": -0.433, "mean_absolute_difference_as_percent_of_the_mean_size": 0.6, "mean_absolute_difference_in_changes_between_members_as_percent_of_their_mean_size": 7.1}, "LDA against r²SCAN+rVV10": {"on_each_member's_sign": {"agree": 3, "disagree": 0}, "on_each_pair's_order": {"agree": 3, "disagree": 0}, "mean_difference": -0.433, "mean_absolute_difference_as_percent_of_the_mean_size": 0.6, "mean_absolute_difference_in_changes_between_members_as_percent_of_their_mean_size": 17.9}}}]}